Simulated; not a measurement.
{"formula": "Y8AuTe4Se3", "space_group": "R-3m", "property": "plasma frequency and Fermi velocity", "method": {"name": "r²SCAN+rVV10", "program": "The DFT code and BoltzTraP2 26.3.1", "known_error": "In our tests on 28 metals, its plasma frequencies missed the measured ones by 13% in the median and were mostly too high, most of all in the magnets Fe and FeSn, at 1.7 and 2.6 times the measured."}, "notes": ["BoltzTraP2 interpolated the bands from 1024 irreducible k-points. The sums over the Fermi surface are at 300 K, without spin–orbit coupling. The plasma frequency is Drude's, unscreened. All electrons are taken to have one mean free path λ, which isn't calculated. Correlations that make electrons heavier are left out."], "structure": {"cell": {"a": 8.407, "c": 21.015}, "sites": [["Y", "6c", 0, 0, 0.259], ["Y", "18h", 0.1617, 0.8383, 0.0739], ["Au", "3a", 0, 0, 0], ["Te", "3b", 0, 0, 0.5], ["Te", "9d", 0.5, 0, 0.5], ["Se", "9e", 0.5, 0, 0]], "relaxed_in": "r²SCAN+rVV10", "starting_structure": "a calculated one from the Alexandria database"}, "values": {"plasma_frequency_eV": 2.68, "rms_fermi_velocity_1e5_m_per_s": 3.65, "resistivity_times_mean_free_path_1e-16_ohm_m2": 27.6, "lowest_plasma_frequency_eV": 2.34, "highest_plasma_frequency_eV": 2.84, "resistivity_times_mean_free_path_along_best_axis_1e-16_ohm_m2": 24.8, "resistivity_times_mean_free_path_along_worst_axis_1e-16_ohm_m2": 35.5}, "ground_state": {"method": "r²SCAN+rVV10", "program": "dft", "energy_above_hull_meV_per_atom": 19, "magnetic_order": "none"}, "notes_on_the_results": {"notes": ["The plasma frequency is 2.84 eV in the ab plane and 2.34 along c, with a root mean square of 2.68. On their own k-mesh, these sums have 0.55 states per eV and atom at the Fermi level.", "The resistivity times λ is 24.8 × 10⁻¹⁶ Ω m² in the ab plane and 35.5 along c, with a harmonic mean of 27.6."]}, "run_times": {"this_property": ["r²SCAN+rVV10 single point with band energies, 9 runs (16 atoms, 5×5×5 k-mesh): from 24 s (bands at 32 k-points) to 2.3 min (bands at 1,024 k-points) on 16 vCPUs (Intel Xeon), summing to 11 min.", "BoltzTraP2, band interpolation and Boltzmann transport, 5 runs (16 atoms): from 2 s (7 bands, 146 irreducible k-points) to 9 s (8 bands, 1,024 irreducible k-points) on 4 vCPUs (AMD EPYC), summing to 22 s.", "Together these used 2.9 vCPU-hours."]}}